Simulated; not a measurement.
{"formula": "CdZnTe2", "space_group": "P-4m2", "property": "point defect", "of": {"defect": "V on Zn's site"}, "method": {"name": "HSE06 supercell at one k-point, with the atoms held where r²SCAN+rVV10 left them after a search in PBEsol, and corrected for its size", "program": "VASP 6.6.1, with our DFT code for the band gap and the permittivities, and pydefect 0.10.1 for the correction", "known_error": "Twelve levels of V to Ni in five semiconductors, none an oxide or halide, lay 0.2 eV too near the valence band on average and up to 0.75."}, "notes": ["Charges from +3 to −3 were calculated, in a supercell of 48 atoms whose images lie 11.8 Å apart. There, at one mean-value k-point, away from Γ, VASP relaxed 34 defect structures with PBEsol, and then, with r²SCAN+rVV10, the best at each charge that the defect held. A relaxation stops, often at its first step in the second functional, once it is predicted to gain under 4 meV more in the first or 8 meV in the second, and that gain is counted. One that runs out of steps may have up to 50 meV left. The size correction (after Kumagai and Oba) uses a static permittivity of 10.4 to 10.6 by axis.", "Where V has a partly filled d or f shell, its levels are less sure, since its structures and spins are r²SCAN's, and a hybrid too can misplace such a shell.", "Only the nearest neighbours are listed, so longer bonds may be left out.", "The remaining notes are on the crystal's structure and ground state.", "The gap in r²SCAN+rVV10 is typically 20 to 30% too narrow, by our tests.", "With spin–orbit coupling a gap in r²SCAN+rVV10 is usually too narrow, so it needn't be nearer the real one than the gap without."], "structure": {"cell": {"a": 4.436, "c": 6.346}, "sites": [["Cd", "1a", 0, 0, 0], ["Zn", "1c", 0.5, 0.5, 0.5], ["Te", "2g", 0, 0.5, 0.2705]], "relaxed_in": "r²SCAN+rVV10", "starting_structure": "an ordered model of a disordered alloy, made by putting other elements into a structure from the Materials Project or the Crystallography Open Database and relaxing it with the learned potential PET-OMat"}, "values": {"host_band_gap_eV": 1.82, "stable_charges": [1, 0], "transition_levels": [{"charges": "+1/0", "above_valence_band_eV": 0.52, "below_conduction_band_eV": 1.29}]}, "ground_state": {"method": "r²SCAN+rVV10", "program": "our DFT code", "energy_above_hull_meV_per_atom": 12, "magnetic_order": "none"}, "notes_on_the_results": {"notes": ["VASP then ran HSE06 on four of the defect's structures and on the perfect cell, with the atoms held. Those are the states that were stable in r²SCAN or might become so, and the hybrid hasn't tested any other charge. The valence-band top is the perfect cell's highest level, moved by r²SCAN's step from its k-point to the true top, and the gap of 1.8 eV is HSE06's by our DFT code. These values leave out spin–orbit coupling, which narrows the ground state's gap by 0.27 eV.", "As the Fermi level rises through the gap, the defect's charge goes from +1 to 0. (+1/0) lies 0.52 eV above the valence-band top and 1.29 eV below the conduction-band bottom. No negative state was found to be stable in the gap (though the crossing (0/−1) lies only 0.44 eV inside the conduction band).", "Counting from the valence-band top, the study from r²SCAN+rVV10's energies, in the same gap, has (+1/0) at 0.75 eV.", "At a charge of +1, with two unpaired electrons and 88% of the atoms' spin on one V, it has 4 Te at 2.67 Å, where Zn had 4 Te at 2.65 Å. At a charge of 0, with three unpaired electrons and 94% of the atoms' spin on one V, it has 4 Te at 2.72 to 2.75 Å, where Zn had 4 Te at 2.65 Å.", "In HSE06 some of the charge is in a band at a charge of +2, so that state is left out.", "The remaining notes are on the crystal's structure and ground state.", "Another structure of this formula, one from the Materials Project in space group I-42d, lies 8 meV per atom below the crystal."]}, "run_times": {"this_property": ["Our DFT code, r²SCAN single point, 2 runs (4 atoms): 5 s (72 k-points) and 7 s (294 k-points) on 4 vCPUs (AMD EPYC).", "Our DFT code, r²SCAN single point with band energies, 3 runs (4 atoms): from 4 s (72 k-points, bands at 13 k-points) to 10 s (72 k-points, bands at 66 k-points) on 4 vCPUs (AMD EPYC), summing to 18 s.", "Our DFT code, HSE06 single point with band energies (4 atoms, 108 k-points, bands at 2 k-points): 22 s on 16 vCPUs (Intel Xeon).", "Our DFT code, r²SCAN DFPT Γ-point phonons, permittivity and Born charges with their ground state (4 atoms, 245 k-points, 700-point k-mesh for the density and further k-points of its own for the field's response): 1.8 min on 4 vCPUs (Intel Xeon Platinum 8375C).", "pydefect, finite-size charge corrections, 39 runs: 1 to 3 s each on 4 vCPUs, summing to 74 s.", "Its runs, timed or not, include those on the perfect crystal, and the semilocal search for the defect's structures."]}}